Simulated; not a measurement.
{"formula": "C14H10CoN8O2", "space_group": "C2/m", "property": "lattice thermal conductivity", "of": {"temperature_K": 300}, "method": {"name": "harmonic phonons by finite displacements in r²SCAN+rVV10", "program": "Our DFT code for the forces and phonopy 4.13 for the interpolation, with our own scripts for the force constants and sums", "known_error": "In our tests of r²SCAN, 11 of 136 crystals with a measured structure had an imaginary mode, and in 7 crystals whose lowest mode was at 20i to 73i cm⁻¹, VASP's lay within 9 cm⁻¹ of it."}, "notes": ["Its magnetic state has less symmetry than its space group, as has any distortion that comes with it, which can split modes, and where it makes two kinds of one named point, the softer is listed.", "Wavevectors q are in the reciprocal axes of the conventional cell.", "The remaining notes are on the crystal's structure and ground state.", "Without a U, the gap in r²SCAN+rVV10 of a compound with moments on an open d shell can be several times too narrow.", "r²SCAN+rVV10 can choose the wrong magnetic order, or give one to a crystal that really has none."], "caution": "Some of these results are doubtful; see the notes after them.", "structure": {"cell": {"a": 17.162, "b": 7.239, "c": 6.576, "beta": 108.84}, "sites": [["Co", "2a", 0, 0, 0], ["C", "4i", 0.1392, 0, 0.5126], ["C", "4i", 0.1899, 0, 0.7241], ["C", "4i", 0.2552, 0, 0.3954], ["C", "4i", 0.2749, 0, 0.7725], ["C", "4i", 0.3073, 0, 0.6041], ["C", "8j", 0.0428, 0.3457, 0.7637], ["O", "4i", 0.1266, 0, 0.1482], ["N", "4i", 0.1722, 0, 0.3513], ["N", "4i", 0.4274, 0, 0.2792], ["N", "8j", 0.0195, 0.2012, 0.7977], ["H", "4i", 0.0729, 0, 0.4629], ["H", "4i", 0.1615, 0, 0.8494], ["H", "4i", 0.2755, 0, 0.2563], ["H", "4i", 0.3152, 0, 0.9375], ["H", "4i", 0.373, 0, 0.631]], "relaxed_in": "r²SCAN+rVV10", "starting_structure": "a measured one from the Crystallography Open Database"}, "values": {"conductivity_W_per_m_K": null}, "ground_state": {"method": "r²SCAN+rVV10", "program": "our DFT code", "energy_above_hull_meV_per_atom": 367, "magnetic_order": "antiferromagnetic"}, "notes_on_the_results": {"notes": ["No conductivity was calculated, since the Boltzmann equation needs every phonon to be real.", "There are imaginary modes at 8 of the 8 wavevectors that were calculated. The lowest calculated mode is 47i cm⁻¹ at q = (0, 0, 1/2). It has 57% of its kinetic energy on C, 21% on O and 12% on N, and moves the atoms mostly along b. H moves furthest. So the crystal would distort at 0 K, unless zero-point motion prevents it. Heat can make such a structure stable, which harmonic phonons can't show."]}, "run_times": {"this_property": ["Our DFT code, r²SCAN+rVV10 single point, 491 runs (spin-polarised): from 44 s (70 atoms, 48 k-points) to 4.1 min (140 atoms, 24 k-points) on 16 vCPUs, summing to 16 h.", "Our DFT code, PBEsol+U single point, 2 runs (70 atoms, 18 k-points, spin-polarised): 19 s each on 16 vCPUs (AMD EPYC).", "Our DFT code, PBEsol+U search for the lowest filling of the orbitals (70 atoms, 8 k-points, spin-polarised, light settings): 68 s on 16 vCPUs (AMD EPYC).", "Our DFT code, PBEsol+U relaxation, 2 runs (70 atoms, spin-polarised): 60 s (48 k-points, 2 steps) and 89 s (18 k-points, 14 steps) on 16 vCPUs (AMD EPYC).", "Our DFT code, PBEsol+U single point with band energies, 2 runs (70 atoms, 48 k-points, spin-polarised): 53 s (bands at 22 k-points) and 67 s (bands at 36 k-points) on 16 vCPUs (AMD EPYC).", "Our DFT code, PBEsol+U DFPT permittivity and Born charges with their ground state (70 atoms, 3×3×3 k-mesh, further k-points of its own for the field's response, spin-polarised): 6.5 min on 16 vCPUs (AMD EPYC).", "phonopy, phonon spectrum and thermal properties from given force constants (35 atoms): 33 s on 4 vCPUs (AMD EPYC).", "phonopy, phonon density of states from given force constants (35 atoms): 12 s on 4 vCPUs (AMD EPYC).", "Together these used 265 vCPU-hours."]}}